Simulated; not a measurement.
{"formula": "ScTiAg", "space_group": "P4/nmm", "property": "electric field gradients and quadrupole couplings", "method": {"name": "r²SCAN", "program": "dft", "known_error": "In our tests on 74 crystals, none a known magnet or with a U, 83 quadrupole couplings lay typically 10% from the measured ones, but small ones can be far off, and in four salts with nearly degenerate d orbitals Fe's Mössbauer splittings were mostly 1.6 to 3 times too large."}, "notes": ["The gradients are for atoms at rest. Vzz is the tensor's principal value of largest size. A coupling is the size of eQVzz/h, for the isotope's tabulated quadrupole moment Q (Stone, IAEA, INDC(NDS)-0833, 2021).", "The gradients are those of the magnetic state, whose order, uneven filling of the orbitals or slight distortion can give a site a gradient or an asymmetry that the structure's symmetry forbids. Where it makes a site's atoms differ, the largest is given. An NQR line leaves out the hyperfine field of that order, which would split it.", "The remaining notes are on the crystal's structure and ground state.", "r²SCAN can give a metal moments that are too large, or that the real one lacks, and can choose the wrong order."], "caution": "Some of these results are doubtful; see the notes after them.", "structure": {"origin_choice": 2, "cell": {"a": 3.508, "c": 9.432}, "sites": [["Sc", "2c", 0.25, 0.25, 0.2405], ["Ti", "2c", 0.25, 0.25, 0.5627], ["Ag", "2c", 0.25, 0.25, 0.918]], "relaxed_in": "r²SCAN", "starting_structure": "a calculated one from the Alexandria database"}, "values": {"sites": {"Sc": {"Vzz_1e21_V_per_m2": 0.73, "asymmetry": 0.18, "Vzz_axis": "at right angles to c", "isotope": "45Sc", "quadrupole_coupling_size_MHz": 3.86, "highest_NQR_line_MHz": 0.824}, "Ti": {"Vzz_1e21_V_per_m2": 3.65, "asymmetry": 0.02, "isotope": "49Ti", "quadrupole_coupling_size_MHz": 21.8, "highest_NQR_line_MHz": 4.66}, "Ag": {"Vzz_1e21_V_per_m2": -5.92, "asymmetry": 0.04}}}, "ground_state": {"method": "r²SCAN", "program": "dft", "energy_above_hull_meV_per_atom": 60, "magnetic_order": "antiferromagnetic"}, "notes_on_the_results": {"notes": ["At Ti and Ag, a coarser mesh of k-points may change the gradient by up to a quarter, or by 0.04 × 10²¹ V/m² where it is small.", "The remaining notes are on the crystal's structure and ground state.", "In its magnetic order, a distortion strains the crystal by up to 0.3%, which is averaged out in the structure that is given."]}, "run_times": {"this_property": ["r²SCAN single point with electric field gradients, 2 runs (12 atoms, spin-polarised): 40 s (392 k-points) and 98 s (810 k-points) on 16 vCPUs (AMD EPYC)."]}}